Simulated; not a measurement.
{"formula": "SrIr4Bi12", "space_group": "Im-3", "property": "optical response and colour of a metal", "method": {"name": "r²SCAN+rVV10", "program": "dft", "known_error": "In our tests on 21 metals, its reflectance near 633 nm missed the measured one by 4 percentage points in the median, but by 19 to 28 in copper, TiN and AuAl₂, and in an earlier test by 38 in VN."}, "notes": ["The spectrum is that of independent particles, without local fields or spin–orbit coupling. The free electrons' damping isn't calculated, but taken as 0.1 eV. The transitions between bands are smeared by 0.1 eV, and their lifetimes, which would smooth peaks and dips, are left out.", "A reflectance is a flat surface's at normal incidence, and the colour is that of its mirror reflection in daylight. They and ε are means over polarisations. The film is free-standing and has that mean ε, and the sunlight is AM1.5G. The sphere is far smaller than the wavelength, and a value for a range is a mean over photon energy.", "The lowest plasmon is taken as the first energy at which ε₁ rises through zero with an ε₂ under 2, or under 5 if that zero is sharp. The strongest peak of energy loss can lie far higher. Over 8 eV ε₁ often grazes zero, so the plasmon can be many eV wide, and another zero could have counted. Its energy hasn't been tested against measurement."], "values": {"unscreened_plasma_energy_of_free_electrons_eV": 2.42, "lowest_plasmon_eV": 14.65, "interband_onset_eV": null, "reflectance_percent": {"450 nm": 59, "550 nm": 58, "633 nm": 59, "650 nm": 59}, "permittivity_at_633_nm": {"ε1": 5.6, "ε2": 33}, "interband_ε2": {"0.5 eV": 39, "0.75 eV": 17, "1 eV": 23, "1.25 eV": 28, "1.5 eV": 37, "2 eV": 33, "3 eV": 18, "5 eV": 7.3}, "colour_CIELAB": {"L*": 81, "a*": 0, "b*": 0, "C*": 0}, "sunlight_absorbed_by_an_opaque_piece_percent": 43, "daylight_through_a_10_nm_film_percent": 15, "absorption_of_a_small_sphere_in_water_um2_per_um3": {"400 to 700 nm": 11, "700 to 1350 nm": 2.8}, "mean_interband_ε2_from_800_to_2500_nm": 27}, "structure": {"cell": {"a": 9.769}, "sites": [["Sr", "2a", 0, 0, 0], ["Ir", "8c", 0.25, 0.25, 0.25], ["Bi", "24g", 0, 0.1583, 0.3367]], "relaxed_in": "r²SCAN+rVV10", "starting_structure": "a calculated one from the Alexandria database"}, "ground_state": {"method": "r²SCAN+rVV10", "program": "dft", "energy_above_hull_meV_per_atom": 7, "magnetic_order": "none"}, "notes_on_the_results": {"notes": ["The mean ε₁ first rises through zero at 0.58 eV, but with an ε₂ of 34 that is too damped to count as a plasmon. The lowest zero that is sharp, or has little loss, is the plasmon at 14.65 eV.", "Up to 8 eV, the mean ε₂ of the transitions between bands has a local peak of 38 at 1.6 eV. It is already over 1 at 0.3 eV, the lowest energy that is looked at, so no onset is given. A clear window, in which it stays under 1 just above the plasmon, is looked for only where the plasmon lies under 5 eV.", "The absorption of a small sphere of it in water has no strong, clear peak between 0.5 and 5 eV, but rises to 72 μm² per μm³ by 5 eV. The sphere's plasmon needs ε₁ near −3.5 and a small ε₂."]}, "run_times": {"this_property": ["r²SCAN+rVV10 single point with independent-particle optics (17 atoms, 5×5×5 k-mesh, 283 bands, k·p interpolation between the k-points): 2.3 min on 4 vCPUs (AMD EPYC)."]}}